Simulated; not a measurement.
{"material": "amorphous SiO₂/largely crystalline HfO₂ with an oxide layer of 75% Lu and 25% Pm", "family": "dipole layers between amorphous silica and largely crystalline hafnia", "design": {"dopant": "Pm", "codopant": "Lu", "share": 75}, "added_cations_1e14_per_cm2": {"Lu": 5.44, "Pm": 1.81}, "method": "Learned potentials made this structure. NEP89 quenched the two films, and PET-MAD relaxed them, and then, with every mass set to 25 u, melted the middle of the stack at 5000 K, held it at 3200 K for 4.5 ps, cooled it to 1400 K in 9 ps and then to 100 K, and relaxed it. r²SCAN in our DFT code at 500 eV (PAW, Γ point, dipole correction) then relaxed it for up to 12 steps, towards 0.12 eV/Å. Atoms tagged 0 stayed where the potentials put them, and those tagged 2 moved as one body. The undoped stacks' and crystalline oxides' values were calculated beforehand in our DFT code, with the same PAW files. A threshold shift is the vacuum step of a blank, which is the same stack with a layer of HfO₂, less this stack's. The learned potential is poor for open 4f shells, so it melted La in place of Pm, and only the DFT relaxation tells the two apart. There Pm is trivalent, with its 4f electrons held in the core, so their levels are left out of the gap.", "check_against_measurements": "This method missed its check: for six elements, differences between mean shifts were 0.32 V off, where 0.25 was allowed and predicting no change gives 0.44. That supports a large change's direction, and not its size. The other quantities are unchecked. No measured shift was compared for Lu. No measured shift was compared for Pm.", "limits": "There is no silicon channel, gate metal or fixed charge, and the layer was put at the interface by hand. The potentials have no explicit long-range electrostatics. PET-MAD's energies favour large dipoles more than r²SCAN's do, so it probably exaggerates differences between layers. The slab's free faces can set its gap. The melt's height is fixed by an assumed volume for each oxide, which the added thickness mostly repeats.", "note": "This is one small glass. Its step scatters from glass to glass by 0.6 to 1.2 V, depending on the layer, so only the mean of many is a prediction. A state's shares are as our DFT code divides it among the atoms, and another division would give other shares.", "caution": "Some of these results are doubtful; see the notes after them.", "zero_of_the_shifts": "The blank only adds HfO₂ to HfO₂, which should shift nothing, yet its vacuum step lies 0.26 ± 0.05 V from that of the stack with no layer, for an unknown cause. So the zero of these shifts is unsure by about that much, and those from the blank were mostly more negative than the measured ones.", "threshold_shift_of_all_cells_V": {"mean": -0.288, "standard_error": 0.068, "cells": 128, "mean_from_the_stack_with_no_layer": -0.024}, "r2SCAN": {"vacuum_step_hafnia_less_silica_eV": -1.397, "slab_gap_eV": 3.958, "highest_filled_state_shares": {"Si": 0.02, "O": 0.91, "Hf": 0.01, "Lu": 0.06, "Pm": 0.0}, "lowest_empty_state_shares": {"Si": 0.0, "O": 0.4, "Hf": 0.59, "Lu": 0.01, "Pm": 0.0}, "threshold_shift_V": -0.578, "largest_force_left_eV_per_angstrom": 0.075, "dopants": {"Lu": {"effective_coordination_number": 5.49, "oxygen_bond_angstrom": 2.22, "share_of_its_oxygens_on_Si": 0.38, "share_of_its_oxygens_on_Hf": 0.73}, "Pm": {"effective_coordination_number": 5.26, "oxygen_bond_angstrom": 2.386, "share_of_its_oxygens_on_Si": 0.25, "share_of_its_oxygens_on_Hf": 0.83}}, "Si_O_Si_bridges": 42, "oxygens_on_one_Si": 13, "O_O_bonds": 0}, "structure_from_the_learned_potentials": {"cell_angstrom": [10.5, 10.5, 29.0], "elements": "Si Si O O O Si O Si Si O O Si O O Si O O O O O O Si O O Si Si Si Si O O O Si O O O O Si O Si O O O O O Si O O O Si O O Si O Si O O Si O O O Si O Si O O O O O Si O Si O O O O Hf O Hf O Hf O O Hf O Hf Hf O O Hf O O O Hf O Hf O Hf O O O Hf O Hf O Hf Hf O Hf O O O O O O O O O O O O Hf O O O O Hf Hf O O Hf O O O Hf Hf Hf O Hf O O Hf O O O O Lu Lu Pm O O O Pm O O O Lu Lu O O O O Lu O Lu", "tags": "01101100010001111011011010111101100111011111110010010011101000001100010021211111222212222112121221111122111221211121212122121212122221222111221111111111111111111111", "positions_angstrom": [[5.265, 9.789, 6.282], [7.524, 5.809, 9.352], [1.507, 5.474, 13.959], [4.364, 3.748, 6.686], [8.672, 5.469, 10.441], [1.909, 5.502, 12.376], [2.082, 4.79, 7.337], [4.171, 7.804, 8.295], [0.012, 1.104, 7.009], [2.559, 9.248, 11.822], [4.382, 6.175, 8.014], [0.307, 8.926, 6.017], [2.952, 1.602, 7.492], [1.512, 8.267, 15.018], [9.579, 8.728, 11.351], [8.953, 1.645, 12.944], [6.32, 1.24, 12.314], [5.263, 8.869, 7.659], [9.866, 3.349, 11.256], [10.5, 10.045, 11.141], [6.665, 4.502, 8.807], [3.543, 8.082, 11.374], [1.827, 2.949, 9.207], [0.81, 10.486, 6.12], [0.572, 9.027, 13.969], [8.231, 9.89, 6.254], [5.055, 6.184, 16.45], [6.554, 7.568, 11.729], [2.669, 4.076, 12.2], [1.271, 1.738, 12.023], [0.596, 0.721, 8.507], [8.444, 2.731, 11.794], [2.219, 2.493, 14.329], [3.448, 6.298, 5.646], [4.139, 8.991, 5.356], [7.956, 8.532, 11.9], [1.535, 0.1, 11.564], [7.653, 2.483, 10.318], [2.056, 1.378, 8.825], [2.993, 6.704, 12.048], [9.431, 8.128, 9.857], [9.678, 9.672, 14.56], [6.569, 6.853, 10.266], [5.342, 3.199, 13.705], [10.102, 4.697, 10.42], [3.795, 1.737, 12.243], [1.498, 8.148, 5.226], [10.365, 4.466, 8.813], [2.498, 2.549, 12.681], [6.758, 9.815, 5.595], [2.825, 8.132, 7.437], [6.285, 3.154, 9.694], [8.307, 6.558, 8.106], [2.994, 7.885, 5.829], [3.843, 8.002, 9.824], [2.408, 0.5, 10.136], [5.263, 2.443, 12.266], [8.932, 0.849, 6.646], [10.314, 8.069, 12.733], [9.318, 9.075, 5.328], [3.603, 5.219, 6.907], [0.397, 2.699, 6.898], [4.455, 2.186, 7.293], [5.073, 0.924, 6.456], [5.36, 3.46, 10.99], [0.736, 5.568, 11.228], [5.297, 2.321, 8.692], [10.45, 8.149, 7.435], [1.056, 3.74, 8.007], [5.084, 8.393, 11.988], [9.045, 8.014, 8.265], [8.076, 9.159, 7.687], [2.142, 5.656, 23.714], [2.058, 9.669, 20.137], [9.138, 5.656, 23.711], [6.799, 4.707, 14.215], [4.219, 7.538, 16.066], [3.6, 6.042, 19.594], [3.278, 10.024, 17.392], [7.496, 10.421, 19.326], [9.131, 2.846, 23.77], [2.137, 0.405, 23.72], [0.389, 1.697, 23.348], [0.393, 0.444, 21.765], [4.942, 2.707, 18.472], [9.144, 9.535, 22.251], [9.143, 0.407, 23.722], [0.388, 3.17, 21.962], [3.89, 6.946, 23.346], [5.348, 4.192, 20.063], [6.817, 6.425, 18.972], [5.64, 8.096, 23.774], [7.318, 4.732, 19.651], [5.635, 0.405, 23.707], [0.34, 5.124, 18.815], [7.398, 0.438, 21.764], [2.141, 4.283, 22.243], [9.247, 4.342, 20.12], [0.635, 9.08, 17.916], [5.776, 0.936, 18.49], [2.974, 0.916, 15.984], [9.347, 7.614, 16.086], [9.135, 4.281, 22.245], [7.376, 5.692, 21.764], [0.362, 8.371, 19.705], [3.973, 10.044, 19.331], [3.391, 1.627, 19.284], [5.633, 4.286, 22.247], [2.142, 2.848, 23.771], [1.493, 5.555, 16.902], [2.14, 8.098, 23.772], [3.891, 7.897, 18.976], [7.845, 9.088, 17.879], [9.231, 9.538, 20.159], [7.394, 8.416, 21.962], [0.986, 0.711, 16.002], [5.635, 5.654, 23.725], [9.657, 6.889, 19.071], [3.878, 0.436, 21.759], [0.212, 3.152, 18.165], [5.641, 9.527, 22.243], [5.632, 2.846, 23.771], [9.13, 5.078, 17.371], [3.891, 8.412, 21.954], [6.502, 6.736, 13.115], [3.885, 1.696, 23.34], [10.462, 1.596, 14.395], [3.887, 3.16, 21.946], [5.753, 9.561, 20.152], [7.389, 6.945, 23.348], [0.393, 8.416, 21.952], [0.394, 5.693, 21.759], [7.382, 3.166, 21.952], [8.831, 2.922, 17.056], [0.393, 6.95, 23.342], [2.142, 9.534, 22.245], [3.894, 5.689, 21.763], [8.148, 7.062, 17.624], [4.358, 5.419, 17.762], [4.743, 5.162, 15.213], [7.386, 1.699, 23.342], [9.145, 8.096, 23.774], [7.61, 3.825, 12.631], [2.099, 4.373, 19.96], [8.896, 1.284, 15.742], [2.786, 4.33, 15.544], [9.608, 9.972, 16.741], [1.126, 1.828, 19.723], [4.267, 0.135, 14.755], [3.761, 2.658, 16.749], [8.564, 5.757, 14.282], [6.811, 1.182, 14.489], [1.701, 6.78, 19.247], [1.218, 10.393, 13.366], [6.726, 9.255, 14.677], [8.254, 7.866, 14.215], [10.285, 5.543, 15.399], [7.009, 3.347, 18.234], [10.295, 3.369, 15.364], [8.782, 1.162, 18.335], [7.394, 3.417, 15.591], [4.82, 8.698, 14.334], [6.64, 6.478, 16.269], [2.313, 7.933, 17.108]]}, "structure_after_r2SCAN": {"cell_angstrom": [10.5, 10.5, 29.0], "elements": "Si Si O O O Si O Si Si O O Si O O Si O O O O O O Si O O Si Si Si Si O O O Si O O O O Si O Si O O O O O Si O O O Si O O Si O Si O O Si O O O Si O Si O O O O O Si O Si O O O O Hf O Hf O Hf O O Hf O Hf Hf O O Hf O O O Hf O Hf O Hf O O O Hf O Hf O Hf Hf O Hf O O O O O O O O O O O O Hf O O O O Hf Hf O O Hf O O O Hf Hf Hf O Hf O O Hf O O O O Lu Lu Pm O O O Pm O O O Lu Lu O O O O Lu O Lu", "tags": "01101100010001111011011010111101100111011111110010010011101000001100010021211111222212222112121221111122111221211121212122121212122221222111221111111111111111111111", "positions_angstrom": [[5.265, 9.789, 6.282], [7.514, 5.813, 9.328], [1.526, 5.471, 13.836], [4.364, 3.748, 6.686], [8.65, 5.491, 10.434], [1.93, 5.52, 12.265], [2.082, 4.79, 7.337], [4.171, 7.804, 8.295], [0.012, 1.104, 7.009], [2.543, 9.235, 11.775], [4.382, 6.175, 8.014], [0.307, 8.926, 6.017], [2.952, 1.602, 7.492], [1.559, 8.256, 14.826], [9.585, 8.763, 11.278], [8.899, 1.601, 12.802], [6.266, 1.144, 12.158], [5.263, 8.869, 7.659], [9.875, 3.383, 11.227], [10.496, 10.078, 11.072], [6.665, 4.502, 8.807], [3.545, 8.097, 11.336], [1.827, 2.946, 9.205], [0.81, 10.486, 6.12], [0.594, 9.019, 13.817], [8.231, 9.89, 6.254], [5.085, 6.226, 16.155], [6.553, 7.627, 11.615], [2.657, 4.09, 12.036], [1.22, 1.755, 11.942], [0.596, 0.721, 8.507], [8.448, 2.716, 11.674], [2.228, 2.534, 14.19], [3.448, 6.298, 5.646], [4.139, 8.991, 5.356], [7.953, 8.587, 11.794], [1.535, 0.109, 11.506], [7.677, 2.453, 10.211], [2.056, 1.378, 8.825], [3.037, 6.703, 11.988], [9.462, 8.106, 9.826], [9.704, 9.667, 14.382], [6.548, 6.897, 10.167], [5.36, 3.09, 13.621], [10.087, 4.737, 10.398], [3.743, 1.734, 12.099], [1.498, 8.148, 5.226], [10.365, 4.466, 8.813], [2.472, 2.577, 12.543], [6.758, 9.815, 5.595], [2.825, 8.132, 7.437], [6.296, 3.149, 9.664], [8.307, 6.558, 8.106], [2.994, 7.885, 5.829], [3.803, 8.014, 9.793], [2.433, 0.488, 10.112], [5.238, 2.365, 12.17], [8.932, 0.849, 6.646], [10.342, 8.06, 12.606], [9.318, 9.075, 5.328], [3.603, 5.219, 6.907], [0.397, 2.699, 6.898], [4.455, 2.186, 7.293], [5.073, 0.924, 6.456], [5.367, 3.447, 10.951], [0.733, 5.629, 11.157], [5.297, 2.321, 8.692], [10.45, 8.149, 7.435], [1.056, 3.74, 8.007], [5.096, 8.463, 11.877], [9.045, 8.014, 8.265], [8.076, 9.159, 7.687], [2.185, 5.638, 23.399], [2.099, 9.657, 19.834], [9.181, 5.638, 23.396], [6.794, 4.701, 14.042], [4.272, 7.596, 15.824], [3.667, 6.048, 19.303], [3.288, 10.014, 17.116], [7.514, 10.413, 19.08], [9.174, 2.828, 23.455], [2.18, 0.387, 23.405], [0.432, 1.679, 23.033], [0.436, 0.426, 21.45], [4.951, 2.696, 18.237], [9.187, 9.517, 21.936], [9.186, 0.389, 23.407], [0.431, 3.152, 21.647], [3.933, 6.928, 23.031], [5.365, 4.203, 19.758], [6.797, 6.407, 18.704], [5.682, 8.077, 23.458], [7.362, 4.712, 19.338], [5.678, 0.387, 23.392], [0.377, 5.11, 18.574], [7.441, 0.42, 21.449], [2.184, 4.265, 21.928], [9.275, 4.302, 19.839], [0.663, 9.049, 17.639], [5.764, 0.919, 18.246], [2.973, 0.968, 15.771], [9.379, 7.585, 15.882], [9.178, 4.263, 21.93], [7.419, 5.674, 21.449], [0.407, 8.358, 19.425], [4.002, 10.044, 19.032], [3.372, 1.617, 19.005], [5.676, 4.267, 21.932], [2.185, 2.83, 23.456], [1.476, 5.573, 16.708], [2.183, 8.08, 23.457], [3.946, 7.882, 18.693], [7.838, 9.073, 17.64], [9.261, 9.512, 19.863], [7.437, 8.398, 21.646], [0.975, 0.744, 15.832], [5.678, 5.635, 23.41], [9.685, 6.874, 18.822], [3.921, 0.418, 21.444], [0.256, 3.137, 17.922], [5.684, 9.509, 21.928], [5.675, 2.828, 23.456], [9.096, 5.048, 17.179], [3.934, 8.394, 21.639], [6.496, 6.778, 12.978], [3.928, 1.678, 23.025], [10.458, 1.596, 14.212], [3.93, 3.142, 21.631], [5.781, 9.535, 19.859], [7.432, 6.927, 23.033], [0.436, 8.398, 21.636], [0.437, 5.675, 21.444], [7.425, 3.148, 21.637], [8.84, 2.888, 16.827], [0.436, 6.931, 23.027], [2.184, 9.516, 21.93], [3.937, 5.671, 21.448], [8.163, 7.068, 17.41], [4.338, 5.439, 17.426], [4.755, 5.22, 14.912], [7.428, 1.681, 23.027], [9.188, 8.078, 23.459], [7.575, 3.794, 12.476], [2.122, 4.306, 19.685], [8.876, 1.263, 15.519], [2.83, 4.37, 15.397], [9.6, 9.972, 16.54], [1.186, 1.903, 19.49], [4.344, 0.271, 14.587], [3.782, 2.684, 16.54], [8.557, 5.739, 14.074], [6.852, 1.228, 14.295], [1.751, 6.769, 19.03], [1.259, 10.41, 13.274], [6.787, 9.352, 14.55], [8.236, 7.869, 14.062], [10.263, 5.519, 15.202], [7.013, 3.293, 17.986], [10.26, 3.363, 15.153], [8.794, 1.145, 18.095], [7.388, 3.389, 15.39], [4.883, 8.837, 14.169], [6.679, 6.472, 16.005], [2.337, 7.917, 16.855]]}, "notes_on_the_results": {"known_limit": "Where our DFT code holds a lanthanide's 4f shell in the core, it uses pslibrary's PAW files with an added f projector. That projector was set by agreement with VASP, so a repeat in VASP isn't wholly independent. "}, "run_times": ["melt and quench of 2 cells with the learned potential PET-MAD, 64 runs (164 atoms): 2,552 to 5,030 s each on 4 vCPUs (AMD EPYC, Intel Xeon).", "r²SCAN relaxation in our DFT code, 128 runs (164 atoms): 147 to 1,136 s each on 16 vCPUs (AMD EPYC, Intel Xeon).", "HSE06 single point in our DFT code, 4 runs (164 atoms): 464 to 1,301 s each on 16 vCPUs (AMD EPYC, Intel Xeon)."]}